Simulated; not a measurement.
{"formula": "RbCu2VS4", "space_group": "Ama2", "property": "relaxed structure and ground state", "method": {"name": "PBE+U (U = 2.4 eV on V)", "program": "dft", "in_general": "The crystal is relaxed with density functional theory in a plane-wave PAW code, using PBE+U, with spin. That is PBE, a GGA functional, with Dudarev's U of 2.4 eV on V, 2.8 eV on Cr, 3.9 eV on Mn, 3.5 eV on Fe, 3.32 eV on Co, 6.2 eV on Ni, 4.38 eV on Mo and 6.2 eV on W. DFT starts from a learned potential's guess (PET-MAD or PET-OMat) where that lies near the starting structure, and from the starting structure too where the guess goes far. A few collinear magnetic orders are tried wherever a moment survives, and the relaxation keeps the starting symmetry unless such an order, or an order of the orbitals, lowers it. All this is at 0 K, for perfectly ordered crystals, without zero-point energy, spin–orbit coupling or long-range dispersion forces. Each U acts on the metal's d orbitals, made orthogonal to its neighbours' orbitals. The values are those that Wang et al. use (2021, Sci. Rep. 11, 15496), but we refitted V's, Cr's and Fe's to measured enthalpies, since theirs act on other orbitals and are too strong on these. With a U the d electrons can settle in several states. So where a magnetic ion's electrons have a choice of orbitals, or a magnet has little or no gap, the DFT code searches for the lowest state within the cell. Where its orbitals have less symmetry than the crystal, the atoms are free to follow."}, "values": {"volume_Å3_per_atom": 24.04, "density_g_per_cm3": 3.38, "band_gap_eV": 1.24, "least_direct_gap_eV": 1.3, "magnetic_order": "none"}, "structure": {"cell": {"a": 7.53, "b": 18.752, "c": 5.448}, "sites": [["Rb", "4b", 0.25, 0.1831, 0], ["Cu", "4a", 0, 0, 0.2586], ["Cu", "4b", 0.25, 0.3968, 0.2435], ["V", "4b", 0.25, 0.3948, 0.7438], ["S", "4b", 0.25, 0.3014, 0.508], ["S", "4b", 0.25, 0.4928, 0.512], ["S", "8c", 0.012, 0.3954, 0.9774]], "relaxed_in": "PBE+U (U = 2.4 eV on V)", "starting_structure": "a measured one from the Crystallography Open Database", "before_relaxation": {"space_group": "Ama2", "cell": {"a": 7.382, "b": 18.187, "c": 5.413}, "sites": [["Rb", "4b", 0.25, 0.1822, 0], ["Cu", "4a", 0, 0, 0.2703], ["Cu", "4b", 0.25, 0.3943, 0.2479], ["V", "4b", 0.25, 0.3911, 0.7486], ["S", "4b", 0.25, 0.296, 0.5118], ["S", "4b", 0.25, 0.4924, 0.5159], ["S", "8c", 0.0076, 0.3908, 0.9807]]}}, "measured": ["Measured at an unlisted temperature: a = 7.382 Å, b = 18.187 Å and c = 5.413 Å (Tillinski et al., Acta Crystallographica C, 2001; COD 2011900). The relaxed volume is 5.8% larger. In the measured cell, the relaxed fractional coordinates put every atom within 0.10 Å of its measured place."], "notes_on_the_results": {"notes": ["Relaxed RbCu₂VS₄: space group Ama2, 16 atoms in the primitive cell, 24.04 Å³ per atom, 3.38 g/cm³", "Neighbours: Rb has 9 S at 3.48 to 3.78 Å [2 more S at 4.37 Å]. Cu1 and Cu2 have 4 S at 2.30 to 2.32 Å and 2 V at 2.72 to 2.73 Å [CuS₄ tetrahedron, angles 102 to 117°]. V has 4 S (1 at 2.17, 2 at 2.20 and 1 at 2.23 Å) and 4 Cu (1 at 2.72 and 3 at 2.73 Å) [VS₄ tetrahedron]. S1 has 1 V at 2.17 Å, 1 Cu at 2.30 Å (V–S–Cu 75°) and 4 Rb (1 at 3.48, 1 at 3.55 and 2 at 3.78 Å). S2 has 1 V at 2.23 Å, 3 Cu at 2.32 Å and 1 Rb at 3.57 Å. S3 has 1 V at 2.20 Å, 2 Cu at 2.30 and 2.31 Å and 2 Rb at 3.58 and 3.76 Å. The shortest Cu–Cu distance is 3.77 Å.", "Formation energy: not given, since in PBE+U it is measured from an energy of V fitted to oxides and halides, which may not hold here. In our tests in r²SCAN+U such fitted energies put FeS₂, MoS₂, VN, WC and NiAl 0.3 to 0.6 eV per atom above their measured enthalpies.", "Energy above competing phases: not given, for the same reason.", "Magnetism: no moments survive from a start with parallel spins.", "Occupations of the d shells' natural orbitals, out of 1 for each spin, with U = 2.4 eV on V: V, 0.44 × 2, 0.43, 0.32, 0.30 in both spins.", "Band gap (PBE+U): 1.24 eV, indirect, from the zone-boundary point k = (0, 0.5, 0.5) to a point near k = (0.33, 0, 0). The least direct gap is 1.30 eV, at the zone-boundary point k = (0, 0.5, 0.5). Here k is in the reciprocal axes of the conventional cell."], "on_the_method": {"caveats": ["Formation energy: not given, since in PBE+U it is measured from an energy of V fitted to oxides and halides, which may not hold here. In our tests in r²SCAN+U such fitted energies put FeS₂, MoS₂, VN, WC and NiAl 0.3 to 0.6 eV per atom above their measured enthalpies."]}}, "run_times": {"this_calculation": ["PBE+U single point, 2 runs (16 atoms): 28 s (36 k-points, spin-polarised) and 41 s (135 k-points) on 4 vCPUs (Intel Xeon).", "PBE+U relaxation (16 atoms, 36 k-points, 6 steps): 33 s on 4 vCPUs (Intel Xeon).", "PBE+U single point with band energies (16 atoms, 135 k-points, bands at 50 k-points): 60 s on 16 vCPUs (Intel Xeon).", "PBE+U single point with band energies (16 atoms, 135 k-points, bands at 28 k-points): 51 s on 4 vCPUs (Intel Xeon).", "Together these used 26 vCPU-minutes."]}}